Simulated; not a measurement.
{"formula": "Tl2SnAs2S6", "space_group": "P-3", "property": "effective masses", "method": {"name": "r²SCAN+rVV10 without spin–orbit coupling or phonons, as the bare bands' conductivity masses, averaged over each edge's carriers at 300 K", "program": "The DFT code and BoltzTraP2 26.3.1", "known_error": "In our tests against HSE06 with spin–orbit coupling, r²SCAN's mean masses were 8% off for the electrons of 12 semiconductors and 13% off for the holes of nine, which were mostly too light."}, "notes": ["A carrier's mass is the harmonic mean over directions.", "The distance to the next band is the least at one k-point, among the states within 0.1 eV of the edge.", "Spin–orbit coupling on its heavy atoms can change the masses markedly.", "Coordinates of k are in the reciprocal axes of the conventional cell.", "The remaining notes are on the crystal's structure and ground state.", "The gap in r²SCAN+rVV10 is typically 20 to 30% too narrow, by our tests."], "caution": "Some of these results are doubtful; see the notes after them.", "values": {"electron_mass_mₑ": 0.39, "electron_masses_by_direction_mₑ": {"in the ab plane": 0.33, "along c": 0.59}, "electron_density_of_states_mass_mₑ": 0.39, "effective_density_of_conduction_states_at_300_K_per_cm3": 6.1e+18, "conduction_bottom_at": "A", "distance_to_the_next_conduction_band_eV": 1.08, "hole_mass_mₑ": 1.5, "hole_masses_by_direction_mₑ": {"in the ab plane": 1.3, "along c": 2.0}, "hole_density_of_states_mass_mₑ": 5.5, "effective_density_of_valence_states_at_300_K_per_cm3": 3.3e+20, "valence_top_at": "near k = (0.13, 0.08, 0.32)", "distance_to_the_next_valence_band_eV": 0.0}, "structure": {"cell": {"a": 6.685, "c": 7.156}, "sites": [["Tl", "2d", "1/3", "2/3", 0.3831], ["Sn", "1a", 0, 0, 0], ["As", "2d", "1/3", "2/3", 0.9253], ["S", "6g", 0.1203, 0.3346, 0.7679]], "relaxed_in": "r²SCAN+rVV10", "starting_structure": "a measured one from the Crystallography Open Database"}, "ground_state": {"method": "r²SCAN+rVV10", "program": "dft", "energy_above_hull_meV_per_atom": 0, "magnetic_order": "none"}, "notes_on_the_results": {"notes": ["HSE06 puts the valence top near k = (0.33, 0.33, 0.04), so the holes' masses may differ from these."]}, "run_times": {"this_property": ["r²SCAN+rVV10 single point with band energies, 6 runs (11 atoms, 4×4×4 k-mesh): from 7 s (bands at 36 k-points) to 36 s (bands at 320 k-points) on 16 vCPUs, summing to 1.7 min.", "r²SCAN+rVV10 single point with band energies (11 atoms, 4×4×4 k-mesh, bands at 1 k-point): 14 s on 4 vCPUs (Intel Xeon).", "BoltzTraP2, band interpolation and Boltzmann transport (11 atoms, 4 bands, 572 irreducible k-points): 25 s on 4 vCPUs (AMD EPYC).", "Together these used 30 vCPU-minutes."]}}